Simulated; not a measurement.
{"formula": "Rb3KBr4", "space_group": "Cmmm", "property": "electric field gradients and quadrupole couplings", "method": {"name": "r²SCAN+rVV10", "program": "dft", "known_error": "In our tests on 74 crystals, 83 quadrupole couplings of various elements lay typically 10% from the measured ones, and within 25% four times in five, though small ones can be far off."}, "notes": ["The gradients are for atoms at rest. Vzz is the tensor's principal value of largest size. A coupling is the size of eQVzz/h, for the isotope's tabulated quadrupole moment Q (Stone, IAEA, INDC(NDS)-0833, 2021). A site's number counts its element's sites in the structure's order.", "The remaining notes are on the crystal's structure and ground state.", "The gap of a halide in r²SCAN+rVV10 is typically 25 to 35% too narrow, by our tests."], "caution": "Some of these results are doubtful; see the notes after them.", "values": {"sites": {"Rb1": {"Vzz_1e21_V_per_m2": -0.42, "asymmetry": 0.92, "isotope": "87Rb", "quadrupole_coupling_size_MHz": 1.35, "highest_NQR_line_MHz": 0.762}, "Rb2": {"Vzz_1e21_V_per_m2": -0.61, "asymmetry": 0.96, "isotope": "87Rb", "quadrupole_coupling_size_MHz": 1.96, "highest_NQR_line_MHz": 1.12}, "K": {"Vzz_1e21_V_per_m2": 0.156, "asymmetry": 0.77, "isotope": "39K", "quadrupole_coupling_size_MHz": 0.228, "highest_NQR_line_MHz": 0.125}, "Br1": {"Vzz_1e21_V_per_m2": -1.33, "asymmetry": 0.07, "Vzz_axis": "along b (towards a neighbouring Rb)", "isotope": "79Br", "quadrupole_coupling_size_MHz": 9.93, "highest_NQR_line_MHz": 4.97}, "Br2": {"Vzz_1e21_V_per_m2": 1.33, "asymmetry": 0.04, "Vzz_axis": "along b (along its bonds to K and Rb)", "isotope": "79Br", "quadrupole_coupling_size_MHz": 9.95, "highest_NQR_line_MHz": 4.97}}}, "structure": {"cell": {"a": 9.585, "b": 13.547, "c": 4.787}, "sites": [["Rb", "2a", 0, 0, 0], ["Rb", "4f", 0.25, 0.25, 0.5], ["K", "2b", 0.5, 0, 0], ["Br", "4h", 0.2584, 0, 0.5], ["Br", "4i", 0, 0.2544, 0]], "relaxed_in": "r²SCAN+rVV10", "starting_structure": "a calculated one from the Alexandria database"}, "ground_state": {"method": "r²SCAN+rVV10", "program": "dft", "energy_above_hull_meV_per_atom": 6, "magnetic_order": "none"}, "notes_on_the_results": {"notes": ["By Löwdin's projections, Br1's p orbital along the axis of Vzz holds 1.93 electrons, and the two across it 1.93 each on average; Br2's p orbital along the axis of Vzz holds 1.93 electrons, and the two across it 1.93 each on average. These counts move charge from anions to cations, so they compare only between sites with like neighbours, and to about 0.03 electron. In our tests an imbalance of under 0.2 electron followed the gradient poorly.", "Where the asymmetry is near 1, Vzz's sign and axis say little."]}, "run_times": {"this_property": ["r²SCAN+rVV10 single point with electric field gradients (8 atoms, 120 k-points): 20 s on 4 vCPUs (Intel Xeon).", "r²SCAN+rVV10 single point (8 atoms, 120 k-points): 22 s on 4 vCPUs (Intel Xeon).", "Together these used 2.8 vCPU-minutes."]}}